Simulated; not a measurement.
{"formula": "Ho2Te5O13", "space_group": "P-1", "property": "Bader charges", "method": {"name": "r²SCAN+rVV10, with Bader's analysis of the density", "program": "our DFT code", "known_error": "In our tests on ten compounds of lanthanides with 4f in the core, our DFT code's charge on the lanthanide was 0.03 to 0.08 e higher than VASP's, and no other element's differed by more."}, "notes": ["Sites are numbered by element in the order of the structure's list, and are given only where an element's atoms differ by 0.05 e or more.", "A Bader charge is not an oxidation state: in a salt it's usually smaller, and in an alloy it also counts how the atoms share the space.", "Our own script averages the atoms' charges, and gives any maximum of the density on a bond between two like atoms of a non-metal or metalloid to those atoms.", "The values leave out spin–orbit coupling.", "The remaining notes are on the crystal's structure and ground state.", "Ho is calculated as trivalent, with its 4f electrons held in the core, so their moment and levels are left out. Its PAW file is pslibrary's, regenerated with an added f projector that was set by agreement with VASP.", "The gap in r²SCAN+rVV10 is usually too narrow, but the 4f levels that are left out, above all Pr's and Tb's, can really lie inside a wide gap, and make the real one narrower still.", "The ground state's values with spin–orbit coupling are our DFT code's without it, plus the changes that VASP finds in r²SCAN, since our DFT code can't add it with our PAW files that hold 4f electrons in the core."], "structure": {"cell": {"a": 6.902, "b": 8.561, "c": 10.459, "alpha": 88.79, "beta": 86.68, "gamma": 74.96}, "sites": [["Ho", "2i", 0.0028, 0.2648, 0.2634], ["Ho", "2i", 0.4477, 0.4714, 0.3203], ["Te", "2i", 0.1248, 0.3468, 0.6065], ["Te", "2i", 0.1565, 0.8056, 0.1355], ["Te", "2i", 0.2737, 0.395, 0.9813], ["Te", "2i", 0.2916, 0.8808, 0.4706], ["Te", "2i", 0.4332, 0.9043, 0.8036], ["O", "2i", 0.0452, 0.35, 0.0637], ["O", "2i", 0.0599, 0.8196, 0.533], ["O", "2i", 0.0616, 0.0177, 0.1924], ["O", "2i", 0.0629, 0.2682, 0.7804], ["O", "2i", 0.1229, 0.4903, 0.394], ["O", "2i", 0.2359, 0.4959, 0.6844], ["O", "2i", 0.3113, 0.7342, 0.7907], ["O", "2i", 0.3317, 0.7411, 0.269], ["O", "2i", 0.3324, 0.2241, 0.2779], ["O", "2i", 0.3359, 0.5138, 0.1151], ["O", "2i", 0.3422, 0.9841, 0.6246], ["O", "2i", 0.4602, 0.1925, 0.0173], ["O", "2i", 0.4656, 0.6726, 0.4969]], "relaxed_in": "r²SCAN+rVV10", "starting_structure": "a measured one from the Crystallography Open Database"}, "values": {"mean_charges_e": {"Ho": 2.28, "Te": 2.41, "O": -1.28}, "charges_of_unlike_sites_e": {"Te1": 2.43, "Te2": 2.41, "Te3": 2.38, "Te4": 2.39, "Te5": 2.42, "O1": -1.27, "O2": -1.28, "O3": -1.29, "O4": -1.25, "O5": -1.28, "O6": -1.3, "O7": -1.29, "O8": -1.27, "O9": -1.29, "O10": -1.28, "O11": -1.26, "O12": -1.25, "O13": -1.29}, "mean_basin_volumes_Å3": {"Ho": 12.7, "Te": 17.6, "O": 14.2}}, "ground_state": {"method": "r²SCAN+rVV10", "program": "our DFT code", "energy_above_hull_meV_per_atom": 6, "magnetic_order_without_4f_moments": "none"}, "run_times": {"this_property": ["Our DFT code, r²SCAN+rVV10 single point with Bader charges (40 atoms, 72 k-points): 59 s on 16 vCPUs (AMD EPYC)."]}}